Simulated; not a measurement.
{"formula": "La2Cu3Sn6", "space_group": "I4mm", "property": "relaxed structure and formation energy", "method": {"name": "r²SCAN", "program": "dft", "known_error": "On alloys and other crystals with few anions or none in our tests, it missed measured formation enthalpies by 0.05 eV per atom and volumes by 1.5% on average. Its competing phases and elements may have used any of our builds. Put on one zero, their energies agreed within 0.13 meV per atom in nine of ten, but about one magnetic run in fifty ended in another state."}, "notes": ["A learned potential took the relaxation's first steps, and DFT finished it. No distortion of lower symmetry was looked for, except any that an order of spins or orbitals brings, so the crystal may be unstable against one.", "The values with spin–orbit coupling rest on a further run, with no atom moved. All the others leave it out.", "The hull is built from a list of measured and predicted phases of these elements, in the same method. Most of those were relaxed by a learned potential and then loosely by DFT, which in a few left the potential's cell as it was.", "In our tests the cohesive energies of 22 transition metals missed by 0.4 eV per atom on average, and a compound carries its elements' errors in proportion.", "The states at the Fermi level are averaged over about 0.1 eV.", "A label such as La1 counts that element's sites, in the structure's order.", "The formation energy is relative to double hcp La, fcc Cu and grey Sn.", "r²SCAN puts grey tin, the reference for Sn, about 0.1 eV per atom too far below white tin, the metal (against the real difference in Mehl et al., arXiv:2010.07168). So a metal's formation energy can be about 0.1 eV too high for each Sn atom, as our fit to measured intermetallics also finds, with a wide scatter. That changes its energy above the hull only where elemental Sn is a competing phase."], "structure": {"cell": {"a": 4.51, "c": 25.949}, "sites": [["La", "2a", 0, 0, 0], ["La", "2a", 0, 0, 0.3114], ["Cu", "2a", 0, 0, 0.5514], ["Cu", "4b", 0, 0.5, 0.4036], ["Sn", "2a", 0, 0, 0.4539], ["Sn", "2a", 0, 0, 0.8505], ["Sn", "4b", 0, 0.5, 0.1036], ["Sn", "4b", 0, 0.5, 0.2139]], "relaxed_in": "r²SCAN", "before_relaxation": {"source": "a guess, made by putting other elements into another crystal's structure, and relaxing or resizing it with learned potentials", "space_group": "I4mm", "cell": {"a": 4.475, "c": 26.026}, "sites": [["La", "2a", 0, 0, 0], ["La", "2a", 0, 0, 0.3095], ["Cu", "2a", 0, 0, 0.553], ["Cu", "4b", 0, 0.5, 0.4036], ["Sn", "2a", 0, 0, 0.4554], ["Sn", "2a", 0, 0, 0.8493], ["Sn", "4b", 0, 0.5, 0.1046], ["Sn", "4b", 0, 0.5, 0.2143]]}}, "values": {"formation_energy_eV_per_atom": -0.426, "energy_above_hull_meV_per_atom": 21, "cohesive_energy_eV_per_atom": 3.98, "band_gap_eV": 0.0, "states_at_fermi_level_per_eV_per_atom": 0.33, "unenhanced_sommerfeld_coefficient_mJ_per_K2_per_mol_of_atoms": 0.78, "density_g_per_cm3": 7.43, "volume_Å3_per_atom": 23.99, "magnetic_order": "none", "formation_energy_with_spin_orbit_eV_per_atom": -0.425, "band_gap_with_spin_orbit_eV": 0.0, "states_at_fermi_level_with_spin_orbit_per_eV_per_atom": 0.33, "dimensions_of_bonding": 3, "is_polar": true, "nearest_neighbours_Å": {"Cu–Sn": 2.53, "Sn–Sn": 2.86, "La–Cu": 3.29}, "neighbours": {"La1": "8 Cu (4 at 3.37 and 4 at 3.46 Å) and 8 Sn (4 at 3.41 and 4 at 3.51 Å) [1 more Sn at 3.88 Å]", "La2": "4 Cu at 3.29 Å and 8 Sn (4 at 3.35 and 4 at 3.39 Å) [1 more Sn at 3.70 Å]", "Cu1": "5 Sn (1 at 2.53 and 4 at 2.63 Å) and 4 La at 3.46 Å", "Cu2": "4 Sn (2 at 2.60 and 2 at 2.64 Å), 4 Cu at 3.19 Å and 4 La (2 at 3.29 and 2 at 3.37 Å)", "Sn1": "5 Cu (1 at 2.53 and 4 at 2.60 Å) and 4 La at 3.41 Å [1 more La at 3.70 Å]", "Sn2": "4 Cu at 2.64 Å and 4 La at 3.35 Å [1 more La at 3.88 Å]", "Sn3": "2 Cu at 2.63 Å, 5 Sn (1 at 2.86 and 4 at 3.19 Å) and 2 La at 3.51 Å", "Sn4": "5 Sn (1 at 2.86 and 4 at 3.19 Å) and 2 La at 3.39 Å"}, "lowest_mixture_of_other_formulas": [{"formula": "LaCu2Sn2", "space_group": "P4/nmm", "share_of_atoms": 0.606, "formation_energy_eV_per_atom": -0.501, "structure_is_from": "the Materials Project"}, {"formula": "La2CuSn6", "space_group": "Amm2", "share_of_atoms": 0.273, "formation_energy_eV_per_atom": -0.526, "structure_is_from": "Alexandria"}, {"formula": "Sn", "share_of_atoms": 0.121}], "energy_above_that_mixture_meV_per_atom": 21}, "notes_on_the_results": {"notes": ["Another structure of this formula, one built by analogy with a form of La₂Zn₃Ge₆, in space group Cmcm, lies 21 meV per atom below the crystal. That structure has a formation energy of −0.446 eV per atom and 23.9 Å³ per atom, and is listed with 22 atoms in its primitive cell. On its own mesh of k-points, that structure's gap is zero in r²SCAN.", "The relaxed crystal is itself among the listed phases, one built by analogy with a form of Pr₂Cu₃Sn₆.", "No lower state came from starting with parallel or opposed spins."]}, "run_times": {"relaxation_and_ground_state": ["The learned potential PET-MAD, first guess at the structure, which DFT may not use (11 atoms): 12 s on 4 vCPUs (AMD EPYC).", "r²SCAN single point, 8 runs (11 atoms): from 17 s (128 k-points, light settings) to 62 s (128 k-points, spin-polarised, light settings) on 4 vCPUs (Intel Xeon), summing to 4.8 min.", "r²SCAN single point, 4 runs (22 atoms, spin-polarised, light settings): from 32 s (64 k-points) to 1.8 min (100 k-points) on 16 vCPUs (Intel Xeon), summing to 3.5 min.", "r²SCAN relaxation, 2 runs (11 atoms): 13 s (324 k-points, 4 steps) and 20 s (144 k-points, 5 steps) on 16 vCPUs (Intel Xeon).", "r²SCAN single point with band energies (11 atoms, 243 k-points, bands at 127 k-points): 38 s on 16 vCPUs (Intel Xeon).", "r²SCAN single point with density of states (11 atoms, 147 k-points, 1,176-point k-mesh for the density of states): 17 s on 16 vCPUs (Intel Xeon).", "r²SCAN+SOC single point with density of states (11 atoms, 147 k-points, 1,176-point k-mesh for the density of states): 62 s on 16 vCPUs (Intel Xeon).", "Together these used 1.9 vCPU-hours."]}}